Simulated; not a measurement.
{"material": "monolayer WSSe (S side down) on PdTe₂", "family": "contacts to monolayer semiconductors", "design": {"channel": "S-down-WSSe", "contact": "PdTe2", "face": null}, "system": "monolayer WSSe (S side down) on PdTe₂", "channel": "WSSe (S side down)", "contact": "PdTe₂", "contact_structure": "1T", "contact_face": "(0001)", "method": "One unstrained sheet on a slab of the contact, relaxed in r²SCAN+rVV10 by our DFT code, with 0.1 eV of Gaussian smearing, from a structure that the learned potential PET-MAD had chosen and relaxed. The free sheet's HSE06 band edges, with spin–orbit shifts from r²SCAN in VASP, are placed by the electrostatic potential at the sheet's innermost atoms. The values are the cells' weighted mean.", "check_against_measurements": {"summary": "Against published spectra of 18 monolayers on clean conductors (such as those of Bruix et al.), hole barriers were 0.20 eV off (root mean square, and 0.64 at worst), and the change from one channel to another 0.13 eV off, while three monolayer transistors' electron barriers (Xing et al. and Liu et al.) were 0.16 to 0.63 eV under the calculated ones. The change from one contact to another is much less sure: in those spectra it was 0.23 eV off, no better than predicting no change (0.20), and in devices, mostly of thicker flakes that were calculated as one sheet, it was 0.34 eV off against 0.42, a gain that rests on one laboratory's series, with only 5 of 14 large calculated changes measured at half their size or more. One more measured contact gave no result, as its relaxation didn't settle. A later comparison, with one spectrum each of MoSSe, WSSe, PtTe₂, phosphorene, arsenene and PbI₂ (such as that of Sakano et al.), was worse: their hole barriers were 0.38 eV off (0.73 for phosphorene), and a change of channel 0.41 eV, against 0.73 for predicting none. Beyond those, only the dichalcogenides of Mo and W, PtSe₂, InSe and GaSe were compared. The other properties, the metallic compounds and most of the other contacts weren't.", "properties": {"electron barrier": {"bar": "missed, with an error of 0.23 eV in a change of contact in spectra, against 0.20 for predicting no change, though it met the bar in devices and, over all the spectra, for a change of channel", "least_change_taken_as_resolved": "0.45 eV"}, "hole barrier": {"bar": "missed, with an error of 0.23 eV in a change of contact in spectra, against 0.20 for predicting no change, though it met the bar in devices and, over all the spectra, for a change of channel", "least_change_taken_as_resolved": "0.45 eV"}}, "failed": {"a barrier's change between two contacts, against spectra": "an error in a change of 0.23 eV, against a bar of 0.40 and 0.20 for predicting no change, though it beat that against devices"}}, "limits": "This is an ideal, clean and static contact to an undoped sheet, unlike a metal that is evaporated straight onto one. The free sheet's edges are moved rigidly, which leaves out the contact's screening of the gap and the mixing of their states. Barriers read from transistors can be far lower. Only pure Fe, Co and Ni have spin, and no charge density wave is looked for, though a contact's free top layer can relax into one. The sheet can shift one thin slab's work function by up to about 0.3 eV.", "notes": ["its edges are moved with the potential at its middle, so once carriers enter a band that lies on one side, the barriers can be off by about 0.3 eV"], "definitions": "The electron barrier is the sheet's conduction edge less the Fermi level, and the hole barrier the Fermi level less its valence edge. The spacing is between the two facing planes of atoms. The work of separation parts the two without letting either relax.", "free_sheet": {"structure": "Janus 2H", "lattice_A": [3.233, 3.233], "ionisation_energy_eV": 5.964, "electron_affinity_eV": 4.034}, "values": {"electron_barrier_eV": 0.78, "hole_barrier_eV": 1.15, "work_function_of_slab_underside_eV": 4.796, "vacuum_level_change_on_adding_sheet_eV": -0.683, "rigid_work_of_separation_J_per_m2": 0.283, "spacing_between_outer_planes_A": 3.436}, "cells": [{"contact_thickness": "2 layers", "contact_strains": [-0.0022, -0.0022], "area_A2": 226.3, "weight": 1, "values": {"electron_barrier_eV": 0.78, "hole_barrier_eV": 1.15, "work_function_of_slab_underside_eV": 4.796, "vacuum_level_change_on_adding_sheet_eV": -0.683, "rigid_work_of_separation_J_per_m2": 0.283, "spacing_between_outer_planes_A": 3.436}, "largest_force_eV_per_A": 0.01, "structure_from_learned_potential": {"cell_A": [[16.165, 0.0, 0.0], [-8.082, 13.999, 0.0], [0.0, 0.0, 28.769]], "symbols": ["W", "S", "Se", "W", "S", "Se", "W", "S", "Se", "W", "S", "Se", "W", "S", "Se", "W", "S", "Se", "W", "S", "Se", "W", "S", "Se", "W", "S", "Se", "W", "S", "Se", "W", "S", "Se", "W", "S", "Se", "W", "S", "Se", "W", "S", "Se", "W", "S", "Se", "W", "S", "Se", "W", "S", "Se", "W", "S", "Se", "W", "S", "Se", "W", "S", "Se", "W", "S", "Se", "W", "S", "Se", "W", "S", "Se", "W", "S", "Se", "W", "S", "Se", "Te", "Te", "Te", "Te", "Te", "Te", "Te", "Te", "Te", "Te", "Te", "Te", "Te", "Te", "Te", "Te", "Pd", "Pd", "Pd", "Pd", "Pd", "Pd", "Pd", "Pd", "Pd", "Pd", "Pd", "Pd", "Pd", "Pd", "Pd", "Pd", "Te", "Te", "Te", "Te", "Te", "Te", "Te", "Te", "Te", "Te", "Te", "Te", "Te", "Te", "Te", "Te", "Te", "Te", "Te", "Te", "Te", "Te", "Te", "Te", "Te", "Te", "Te", "Te", "Te", "Te", "Te", "Te", "Pd", "Pd", "Pd", "Pd", "Pd", "Pd", "Pd", "Pd", "Pd", "Pd", "Pd", "Pd", "Pd", "Pd", "Pd", "Pd", "Te", "Te", "Te", "Te", "Te", "Te", "Te", "Te", "Te", "Te", "Te", "Te", "Te", "Te", "Te", "Te"], "positions_A": [[5.756, 12.774, 19.952], [5.771, 14.651, 18.434], [5.744, 14.632, 21.662], [4.137, 15.574, 19.96], [4.136, 17.444, 18.436], [4.141, 17.436, 21.664], [2.518, 18.372, 19.977], [2.509, 20.231, 18.437], [2.532, 20.245, 21.665], [0.902, 21.171, 19.979], [0.904, 23.031, 18.436], [0.907, 23.046, 21.663], [-0.712, 23.972, 19.964], [-0.695, 25.843, 18.435], [-0.723, 25.837, 21.662], [8.99, 12.776, 19.988], [9.018, 14.659, 18.489], [8.965, 14.625, 21.713], [7.374, 15.575, 19.992], [7.402, 17.442, 18.471], [7.349, 17.438, 21.697], [5.756, 18.372, 19.97], [5.766, 20.233, 18.431], [5.747, 20.244, 21.66], [4.137, 21.172, 19.952], [4.139, 23.045, 18.424], [4.138, 23.035, 21.653], [2.521, 23.975, 19.962], [2.534, 25.861, 18.459], [2.514, 25.823, 21.685], [12.22, 12.778, 20.013], [12.225, 14.666, 18.529], [12.218, 14.62, 21.75], [10.606, 15.575, 20.057], [10.627, 17.437, 18.541], [10.588, 17.442, 21.762], [8.99, 18.372, 20.032], [9.01, 20.218, 18.482], [8.972, 20.256, 21.706], [7.373, 21.172, 19.972], [7.375, 23.034, 18.432], [7.369, 23.043, 21.66], [5.754, 23.975, 19.961], [5.747, 25.863, 18.461], [5.761, 25.822, 21.687], [15.45, 12.777, 19.994], [15.427, 14.661, 18.498], [15.475, 14.624, 21.722], [13.835, 15.576, 20.064], [13.822, 17.437, 18.548], [13.85, 17.442, 21.769], [12.221, 18.372, 20.077], [12.224, 20.208, 18.518], [12.219, 20.265, 21.741], [10.605, 21.17, 20.015], [10.608, 23.014, 18.452], [10.603, 23.06, 21.678], [8.987, 23.972, 19.964], [8.973, 25.846, 18.439], [9.0, 25.835, 21.666], [18.684, 12.775, 19.956], [18.668, 14.652, 18.44], [18.702, 14.631, 21.668], [17.066, 15.575, 20.003], [17.04, 17.441, 18.483], [17.094, 17.439, 21.708], [15.45, 18.372, 20.043], [15.435, 20.216, 18.491], [15.469, 20.258, 21.715], [13.836, 21.17, 20.019], [13.837, 23.011, 18.453], [13.838, 23.062, 21.68], [12.22, 23.97, 19.966], [12.22, 25.833, 18.422], [12.222, 25.845, 21.651], [12.135, -0.002, 15.122], [10.136, 3.506, 15.114], [8.109, -0.019, 15.112], [8.113, 7.02, 15.107], [6.089, 3.504, 15.106], [4.047, -0.031, 15.107], [6.073, 10.508, 15.12], [4.046, 7.028, 15.107], [2.004, 3.505, 15.106], [-0.01, -0.013, 15.114], [2.025, 10.503, 15.117], [-0.014, 7.015, 15.101], [-2.029, 3.507, 15.113], [-2.013, 10.48, 15.099], [-4.028, 7.007, 15.092], [-6.052, 10.485, 15.105], [10.117, 1.166, 13.742], [8.102, 4.671, 13.742], [6.075, 1.16, 13.749], [6.075, 8.173, 13.739], [4.049, 4.671, 13.751], [2.025, 1.161, 13.748], [4.05, 11.667, 13.743], [2.024, 8.172, 13.733], [-0.001, 4.67, 13.733], [14.15, 1.167, 13.74], [0.01, 11.661, 13.73], [-2.014, 8.166, 13.706], [12.135, 4.669, 13.721], [-4.033, 11.656, 13.726], [10.116, 8.168, 13.714], [8.091, 11.663, 13.734], [2.03, 12.835, 12.387], [8.091, 2.336, 12.392], [-2.012, 12.835, 12.38], [6.072, 5.833, 12.392], [4.051, 2.335, 12.399], [-6.052, 12.835, 12.382], [4.051, 9.334, 12.387], [2.03, 5.833, 12.386], [0.011, 2.334, 12.388], [6.07, 12.834, 12.388], [0.011, 9.334, 12.366], [-2.011, 5.832, 12.361], [12.132, 2.334, 12.38], [-4.033, 9.335, 12.354], [10.112, 5.833, 12.368], [8.09, 9.334, 12.373], [12.124, 0.0, 9.736], [10.103, 3.5, 9.736], [8.082, 0.0, 9.736], [8.082, 7.0, 9.736], [6.062, 3.5, 9.736], [4.041, 0.0, 9.736], [6.062, 10.499, 9.736], [4.041, 7.0, 9.736], [2.021, 3.5, 9.736], [0.0, 0.0, 9.736], [2.021, 10.499, 9.736], [0.0, 7.0, 9.736], [-2.021, 3.5, 9.736], [-2.021, 10.499, 9.736], [-4.041, 7.0, 9.736], [-6.062, 10.499, 9.736], [10.103, 1.167, 8.384], [8.082, 4.666, 8.384], [6.062, 1.167, 8.384], [6.062, 8.166, 8.384], [4.041, 4.666, 8.384], [2.021, 1.167, 8.384], [4.041, 11.666, 8.384], [2.021, 8.166, 8.384], [0.0, 4.666, 8.384], [14.144, 1.167, 8.384], [0.0, 11.666, 8.384], [-2.021, 8.166, 8.384], [12.124, 4.666, 8.384], [-4.041, 11.666, 8.384], [10.103, 8.166, 8.384], [8.082, 11.666, 8.384], [2.021, 12.833, 7.0], [8.082, 2.333, 7.0], [-2.021, 12.833, 7.0], [6.062, 5.833, 7.0], [4.041, 2.333, 7.0], [-6.062, 12.833, 7.0], [4.041, 9.333, 7.0], [2.021, 5.833, 7.0], [0.0, 2.333, 7.0], [6.062, 12.833, 7.0], [0.0, 9.333, 7.0], [-2.021, 5.833, 7.0], [12.124, 2.333, 7.0], [-4.041, 9.333, 7.0], [10.103, 5.833, 7.0], [8.082, 9.333, 7.0]]}, "structure_after_dft": {"cell_A": [[16.165, 0.0, 0.0], [-8.082, 13.999, 0.0], [0.0, 0.0, 28.769]], "symbols": ["W", "S", "Se", "W", "S", "Se", "W", "S", "Se", "W", "S", "Se", "W", "S", "Se", "W", "S", "Se", "W", "S", "Se", "W", "S", "Se", "W", "S", "Se", "W", "S", "Se", "W", "S", "Se", "W", "S", "Se", "W", "S", "Se", "W", "S", "Se", "W", "S", "Se", "W", "S", "Se", "W", "S", "Se", "W", "S", "Se", "W", "S", "Se", "W", "S", "Se", "W", "S", "Se", "W", "S", "Se", "W", "S", "Se", "W", "S", "Se", "W", "S", "Se", "Te", "Te", "Te", "Te", "Te", "Te", "Te", "Te", "Te", "Te", "Te", "Te", "Te", "Te", "Te", "Te", "Pd", "Pd", "Pd", "Pd", "Pd", "Pd", "Pd", "Pd", "Pd", "Pd", "Pd", "Pd", "Pd", "Pd", "Pd", "Pd", "Te", "Te", "Te", "Te", "Te", "Te", "Te", "Te", "Te", "Te", "Te", "Te", "Te", "Te", "Te", "Te", "Te", "Te", "Te", "Te", "Te", "Te", "Te", "Te", "Te", "Te", "Te", "Te", "Te", "Te", "Te", "Te", "Pd", "Pd", "Pd", "Pd", "Pd", "Pd", "Pd", "Pd", "Pd", "Pd", "Pd", "Pd", "Pd", "Pd", "Pd", "Pd", "Te", "Te", "Te", "Te", "Te", "Te", "Te", "Te", "Te", "Te", "Te", "Te", "Te", "Te", "Te", "Te"], "positions_A": [[5.757, 12.775, 19.95], [5.772, 14.654, 18.431], [5.744, 14.632, 21.661], [4.138, 15.574, 19.959], [4.134, 17.445, 18.434], [4.143, 17.436, 21.663], [2.518, 18.372, 19.979], [2.504, 20.232, 18.436], [2.535, 20.247, 21.665], [0.902, 21.171, 19.983], [0.901, 23.031, 18.435], [0.908, 23.048, 21.664], [-0.712, 23.973, 19.965], [-0.694, 25.845, 18.431], [-0.722, 25.839, 21.662], [8.991, 12.779, 19.988], [9.024, 14.665, 18.488], [8.964, 14.625, 21.716], [7.377, 15.576, 19.992], [7.407, 17.443, 18.469], [7.349, 17.438, 21.697], [5.759, 18.373, 19.969], [5.768, 20.234, 18.427], [5.748, 20.245, 21.657], [4.139, 21.174, 19.95], [4.138, 23.049, 18.42], [4.14, 23.036, 21.65], [2.522, 23.977, 19.962], [2.535, 25.868, 18.457], [2.513, 25.824, 21.685], [12.222, 12.782, 20.017], [12.227, 14.674, 18.533], [12.218, 14.619, 21.758], [10.609, 15.578, 20.065], [10.633, 17.439, 18.545], [10.586, 17.442, 21.77], [8.995, 18.372, 20.035], [9.016, 20.217, 18.48], [8.972, 20.258, 21.708], [7.377, 21.172, 19.971], [7.377, 23.037, 18.429], [7.37, 23.044, 21.659], [5.756, 23.978, 19.961], [5.747, 25.871, 18.46], [5.762, 25.822, 21.688], [15.452, 12.78, 19.996], [15.422, 14.668, 18.502], [15.478, 14.623, 21.729], [13.836, 15.578, 20.075], [13.819, 17.438, 18.557], [13.851, 17.443, 21.781], [12.222, 18.372, 20.089], [12.226, 20.202, 18.523], [12.219, 20.268, 21.749], [10.608, 21.169, 20.018], [10.609, 23.011, 18.449], [10.604, 23.062, 21.678], [8.99, 23.974, 19.963], [8.971, 25.85, 18.437], [9.002, 25.835, 21.666], [18.686, 12.776, 19.956], [18.663, 14.656, 18.44], [18.705, 14.63, 21.67], [17.066, 15.576, 20.009], [17.033, 17.443, 18.487], [17.097, 17.439, 21.714], [15.449, 18.372, 20.053], [15.43, 20.212, 18.494], [15.47, 20.261, 21.722], [13.836, 21.169, 20.026], [13.836, 23.007, 18.452], [13.839, 23.065, 21.682], [12.222, 23.971, 19.966], [12.219, 25.834, 18.419], [12.224, 25.846, 21.65], [12.13, -0.003, 15.049], [10.126, 3.506, 15.03], [8.101, -0.018, 15.036], [8.104, 7.016, 15.025], [6.08, 3.504, 15.016], [4.04, -0.027, 15.021], [6.066, 10.507, 15.043], [4.04, 7.024, 15.026], [2.002, 3.504, 15.018], [-0.013, -0.012, 15.036], [2.021, 10.503, 15.04], [-0.016, 7.012, 15.023], [-2.032, 3.506, 15.03], [-2.02, 10.483, 15.025], [-4.035, 7.005, 15.021], [-6.057, 10.487, 15.027], [10.112, 1.164, 13.661], [8.095, 4.671, 13.652], [6.07, 1.159, 13.66], [6.068, 8.175, 13.654], [4.042, 4.672, 13.659], [2.017, 1.16, 13.658], [4.044, 11.668, 13.662], [2.019, 8.174, 13.651], [-0.007, 4.67, 13.647], [14.142, 1.165, 13.658], [0.004, 11.661, 13.652], [-2.021, 8.166, 13.633], [12.128, 4.67, 13.64], [-4.039, 11.655, 13.643], [10.11, 8.168, 13.636], [8.083, 11.663, 13.653], [2.025, 12.832, 12.318], [8.09, 2.331, 12.319], [-2.016, 12.828, 12.31], [6.067, 5.837, 12.316], [4.044, 2.331, 12.323], [-6.061, 12.829, 12.309], [4.044, 9.338, 12.315], [2.02, 5.837, 12.312], [-0.002, 2.332, 12.314], [6.063, 12.832, 12.317], [0.002, 9.334, 12.299], [-2.021, 5.834, 12.292], [12.126, 2.332, 12.31], [-4.038, 9.331, 12.287], [10.109, 5.834, 12.296], [8.086, 9.335, 12.303], [12.124, 0.0, 9.808], [10.103, 3.5, 9.808], [8.082, 0.0, 9.808], [8.082, 7.0, 9.808], [6.062, 3.5, 9.808], [4.041, 0.0, 9.808], [6.062, 10.499, 9.808], [4.041, 7.0, 9.808], [2.021, 3.5, 9.808], [0.0, 0.0, 9.808], [2.021, 10.499, 9.808], [0.0, 7.0, 9.808], [-2.021, 3.5, 9.808], [-2.021, 10.499, 9.808], [-4.041, 7.0, 9.808], [-6.062, 10.499, 9.808], [10.103, 1.167, 8.466], [8.082, 4.666, 8.466], [6.062, 1.167, 8.466], [6.062, 8.166, 8.466], [4.041, 4.666, 8.466], [2.021, 1.167, 8.466], [4.041, 11.666, 8.466], [2.021, 8.166, 8.466], [0.0, 4.666, 8.466], [14.144, 1.167, 8.466], [0.0, 11.666, 8.466], [-2.021, 8.166, 8.466], [12.124, 4.666, 8.466], [-4.041, 11.666, 8.466], [10.103, 8.166, 8.466], [8.082, 11.666, 8.466], [2.021, 12.833, 7.084], [8.082, 2.333, 7.084], [-2.021, 12.833, 7.084], [6.062, 5.833, 7.084], [4.041, 2.333, 7.084], [-6.062, 12.833, 7.084], [4.041, 9.333, 7.084], [2.021, 5.833, 7.084], [0.0, 2.333, 7.084], [6.062, 12.833, 7.084], [0.0, 9.333, 7.084], [-2.021, 5.833, 7.084], [12.124, 2.333, 7.084], [-4.041, 9.333, 7.084], [10.103, 5.833, 7.084], [8.082, 9.333, 7.084]]}}], "notes_on_the_results": {"notes": ["the sheet is polar, so its ionisation energy and affinity are those of the side that faces the contact; on the free sheet's far side the vacuum level differs from that side's by −0.71 eV, in r²SCAN"]}, "run_times": ["starting structure from the learned potential PET-MAD (171 atoms): 69 s on 16 vCPUs (AMD EPYC).", "r²SCAN+rVV10 relaxation in our DFT code (171 atoms): 2,473 s on 60 vCPUs (AMD EPYC).", "r²SCAN+rVV10 single point in our DFT code (171 atoms): 355 s on 60 vCPUs (AMD EPYC).", "r²SCAN+rVV10 single points on the whole and its two parts in our DFT code (171 atoms): 699 s on 60 vCPUs (AMD EPYC)."]}